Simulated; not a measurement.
{"series": "Core levels after adsorption of pyridine on the bare nonpolar faces of hexagonal semiconductors", "what_changes": "the compound", "about": "These values are gathered from the members' own records, and the series may have further members that aren't given here. A pair of members is compared in the methods that have both. The methods disagree on it if two put it in opposite orders, each by more than any stated margin, and it's otherwise too close to tell if one is within that margin. Signs are counted likewise. A percentage is null where the mean size is within the margin. Agreement between methods doesn't show that they're right.", "quantities": [{"quantity": "N 1s binding energy from the clean face's vacuum level, in eV", "methods_and_checks": ["Plane-wave PAW DFT in VASP 6.6.1, as the difference of total energies with and without a core hole, corrected on a surface for the hole's periodic images. Each functional takes the same structure, which r²SCAN+rVV10 in our DFT code relaxed, mostly from a learned potential's proposal. Each element's binding energies are tied to one measured line, so the functionals' agreement on their size shows little, and it's their changes between members that test them. The runs have a frozen core, and on our test molecules r²SCAN's 2p shifts of Al, Si, P and S were on average 6 to 7% larger than all-electron PySCF's, by up to 0.6 eV, and some metals' were off by as large a share or more. A small shift whose initial- and final-state parts nearly cancel can be off by a larger one. A member with unlike atoms of an element gives the sort that its note names. Unless the quantity names an element, that atom can be of another element from one member to the next, as the one that binds comes first. Outside metals each face has its own zero, its vacuum level, so a change of binding energy between faces includes that of their potentials, and spectra wouldn't show it as it stands. Members can differ in their site and coverage, and their own records have the known errors."], "members": [{"member": "bare 4H-SiC(11-20)", "note": "1s of N in pyridine, bonded to 2 C, and to Si of the surface", "r²SCAN": 402.92, "HSE06": 402.94, "PBEsol": 403.12}, {"member": "bare AlN(10-10)", "note": "1s of N in pyridine, bonded to 2 C, and to Al of the surface; its own record has a doubt; its sort is unchecked against measurements. Its energy was slow to settle, probably as electrons drifted into a level that the hole pulls down, so every functional's value may include some or all of that transfer. Its values, but for PBEsol's, are from a second start, which stops sooner, with less transfer of electrons, and where a transfer is real the first may be the better.", "PBEsol": 405.45}, {"member": "bare GaN(10-10)", "note": "1s of N in pyridine, bonded to 2 C, and to Ga of the surface; its own record has a doubt; its sort is unchecked against measurements. Its energy was slow to settle, probably as electrons drifted into a level that the hole pulls down, so every functional's value may include some or all of that transfer. Its values, but for PBEsol's, are from a second start, which stops sooner, with less transfer of electrons, and where a transfer is real the first may be the better.", "HSE06": 405.59, "PBEsol": 405.58}]}, {"quantity": "shift from free pyridine's N bonded to 2 C, in eV", "methods_and_checks": ["Plane-wave PAW DFT in VASP 6.6.1, as the difference of total energies with and without a core hole, corrected on a surface for the hole's periodic images. Each functional takes the same structure, which r²SCAN+rVV10 in our DFT code relaxed, mostly from a learned potential's proposal. Each element's binding energies are tied to one measured line, so the functionals' agreement on their size shows little, and it's their changes between members that test them. The runs have a frozen core, and on our test molecules r²SCAN's 2p shifts of Al, Si, P and S were on average 6 to 7% larger than all-electron PySCF's, by up to 0.6 eV, and some metals' were off by as large a share or more. A small shift whose initial- and final-state parts nearly cancel can be off by a larger one. A member with unlike atoms of an element gives the sort that its note names. Unless the quantity names an element, that atom can be of another element from one member to the next, as the one that binds comes first. Outside metals each face has its own zero, its vacuum level, so a change of binding energy between faces includes that of their potentials, and spectra wouldn't show it as it stands. Members can differ in their site and coverage, and their own records have the known errors."], "members": [{"member": "bare 4H-SiC(11-20)", "note": "1s of N in pyridine, bonded to 2 C, and to Si of the surface; counted from free pyridine's N bonded to 2 C", "r²SCAN": -1.66, "HSE06": -1.67, "PBEsol": -1.57}, {"member": "bare AlN(10-10)", "note": "1s of N in pyridine, bonded to 2 C, and to Al of the surface; counted from free pyridine's N bonded to 2 C; its own record has a doubt; its sort is unchecked against measurements. Its energy was slow to settle, probably as electrons drifted into a level that the hole pulls down, so every functional's value may include some or all of that transfer. Its values, but for PBEsol's, are from a second start, which stops sooner, with less transfer of electrons, and where a transfer is real the first may be the better.", "PBEsol": 0.77}, {"member": "bare GaN(10-10)", "note": "1s of N in pyridine, bonded to 2 C, and to Ga of the surface; counted from free pyridine's N bonded to 2 C; its own record has a doubt; its sort is unchecked against measurements. Its energy was slow to settle, probably as electrons drifted into a level that the hole pulls down, so every functional's value may include some or all of that transfer. Its values, but for PBEsol's, are from a second start, which stops sooner, with less transfer of electrons, and where a transfer is real the first may be the better.", "HSE06": 0.97, "PBEsol": 0.9}]}, {"quantity": "C 1s binding energy from the clean face's vacuum level, in eV", "methods_and_checks": ["Plane-wave PAW DFT in VASP 6.6.1, as the difference of total energies with and without a core hole, corrected on a surface for the hole's periodic images. Each functional takes the same structure, which r²SCAN+rVV10 in our DFT code relaxed, mostly from a learned potential's proposal. Each element's binding energies are tied to one measured line, so the functionals' agreement on their size shows little, and it's their changes between members that test them. The runs have a frozen core, and on our test molecules r²SCAN's 2p shifts of Al, Si, P and S were on average 6 to 7% larger than all-electron PySCF's, by up to 0.6 eV, and some metals' were off by as large a share or more. A small shift whose initial- and final-state parts nearly cancel can be off by a larger one. A member with unlike atoms of an element gives the sort that its note names. Unless the quantity names an element, that atom can be of another element from one member to the next, as the one that binds comes first. Outside metals each face has its own zero, its vacuum level, so a change of binding energy between faces includes that of their potentials, and spectra wouldn't show it as it stands. Members can differ in their site and coverage, and their own records have the known errors."], "members": [{"member": "bare 4H-SiC(11-20)", "note": "1s of C in pyridine, bonded to H, N and C, and to C of the surface", "r²SCAN": 290.99, "HSE06": 291.07, "PBEsol": 291.04}, {"member": "bare AlN(10-10)", "note": "1s of C in pyridine, bonded to H, N and C; its own record has a doubt; its sort is unchecked against measurements. Its energy was slow to settle, probably as electrons drifted into a level that the hole pulls down, so every functional's value may include some or all of that transfer. Its values, but for PBEsol's, are from a second start, which stops sooner, with less transfer of electrons, and where a transfer is real the first may be the better.", "HSE06": 291.36, "PBEsol": 291.27}, {"member": "bare GaN(10-10)", "note": "1s of C in pyridine, bonded to H, N and C; its own record has a doubt; its sort is unchecked against measurements. Its energy was slow to settle, probably as electrons drifted into a level that the hole pulls down, so every functional's value may include some or all of that transfer. Its values, but for PBEsol's, are from a second start, which stops sooner, with less transfer of electrons, and where a transfer is real the first may be the better.", "HSE06": 291.5, "PBEsol": 291.4}]}, {"quantity": "shift from free pyridine's C bonded to H, N and C, in eV", "methods_and_checks": ["Plane-wave PAW DFT in VASP 6.6.1, as the difference of total energies with and without a core hole, corrected on a surface for the hole's periodic images. Each functional takes the same structure, which r²SCAN+rVV10 in our DFT code relaxed, mostly from a learned potential's proposal. Each element's binding energies are tied to one measured line, so the functionals' agreement on their size shows little, and it's their changes between members that test them. The runs have a frozen core, and on our test molecules r²SCAN's 2p shifts of Al, Si, P and S were on average 6 to 7% larger than all-electron PySCF's, by up to 0.6 eV, and some metals' were off by as large a share or more. A small shift whose initial- and final-state parts nearly cancel can be off by a larger one. A member with unlike atoms of an element gives the sort that its note names. Unless the quantity names an element, that atom can be of another element from one member to the next, as the one that binds comes first. Outside metals each face has its own zero, its vacuum level, so a change of binding energy between faces includes that of their potentials, and spectra wouldn't show it as it stands. Members can differ in their site and coverage, and their own records have the known errors."], "members": [{"member": "bare 4H-SiC(11-20)", "note": "1s of C in pyridine, bonded to H, N and C, and to C of the surface; counted from free pyridine's C bonded to H, N and C", "r²SCAN": -0.35, "HSE06": -0.33, "PBEsol": -0.35}, {"member": "bare AlN(10-10)", "note": "1s of C in pyridine, bonded to H, N and C; counted from free pyridine's C bonded to H, N and C; its own record has a doubt; its sort is unchecked against measurements. Its energy was slow to settle, probably as electrons drifted into a level that the hole pulls down, so every functional's value may include some or all of that transfer. Its values, but for PBEsol's, are from a second start, which stops sooner, with less transfer of electrons, and where a transfer is real the first may be the better.", "HSE06": -0.04, "PBEsol": -0.13}, {"member": "bare GaN(10-10)", "note": "1s of C in pyridine, bonded to H, N and C; counted from free pyridine's C bonded to H, N and C; its own record has a doubt; its sort is unchecked against measurements. Its energy was slow to settle, probably as electrons drifted into a level that the hole pulls down, so every functional's value may include some or all of that transfer. Its values, but for PBEsol's, are from a second start, which stops sooner, with less transfer of electrons, and where a transfer is real the first may be the better.", "HSE06": 0.1, "PBEsol": 0.0}]}, {"quantity": "shift from free pyridine's C bonded to H and 2 C, in eV", "methods_and_checks": ["Plane-wave PAW DFT in VASP 6.6.1, as the difference of total energies with and without a core hole, corrected on a surface for the hole's periodic images. Each functional takes the same structure, which r²SCAN+rVV10 in our DFT code relaxed, mostly from a learned potential's proposal. Each element's binding energies are tied to one measured line, so the functionals' agreement on their size shows little, and it's their changes between members that test them. The runs have a frozen core, and on our test molecules r²SCAN's 2p shifts of Al, Si, P and S were on average 6 to 7% larger than all-electron PySCF's, by up to 0.6 eV, and some metals' were off by as large a share or more. A small shift whose initial- and final-state parts nearly cancel can be off by a larger one. A member with unlike atoms of an element gives the sort that its note names. Unless the quantity names an element, that atom can be of another element from one member to the next, as the one that binds comes first. Outside metals each face has its own zero, its vacuum level, so a change of binding energy between faces includes that of their potentials, and spectra wouldn't show it as it stands. Members can differ in their site and coverage, and their own records have the known errors."], "members": [{"member": "bare 4H-SiC(11-20)", "note": "1s of C in pyridine, bonded to H and 2 C, and to Si of the surface; counted from free pyridine's C bonded to H and 2 C (the one at 290.70 eV in r²SCAN, 1.39 and 1.39 Å from its heavy neighbours)", "r²SCAN": -1.53, "HSE06": -1.52, "PBEsol": -1.46}, {"member": "bare AlN(10-10)", "note": "1s of C in pyridine, bonded to H and 2 C; the mean of 2 at 0.22 and 1 at 0.15 in r²SCAN; counted from free pyridine's C bonded to H and 2 C (the mean of 2 such atoms, at 290.70 eV in r²SCAN) and free pyridine's C bonded to H and 2 C (the one at 291.01 eV in r²SCAN, 1.39 and 1.39 Å from its heavy neighbours); its own record has a doubt; its sort is unchecked against measurements. At least one line's energy was slow to settle, probably as electrons drifted into a level that the hole pulls down, so every functional's value may include some or all of that transfer. At least one line's values, but for PBEsol's, are from a second start, which stops sooner, with less transfer of electrons, and where a transfer is real the first may be the better.", "HSE06": 0.17}, {"member": "bare GaN(10-10)", "note": "1s of C in pyridine, bonded to H and 2 C; the mean of 2 at 0.33 and 1 at 0.26 in r²SCAN; counted from free pyridine's C bonded to H and 2 C (the mean of 2 such atoms, at 290.70 eV in r²SCAN) and free pyridine's C bonded to H and 2 C (the one at 291.01 eV in r²SCAN, 1.39 and 1.39 Å from its heavy neighbours); its own record has a doubt; its sort is unchecked against measurements. At least one line's energy was slow to settle, probably as electrons drifted into a level that the hole pulls down, so every functional's value may include some or all of that transfer. At least one line's values, but for PBEsol's, are from a second start, which stops sooner, with less transfer of electrons, and where a transfer is real the first may be the better.", "HSE06": 0.32, "PBEsol": 0.22}]}, {"quantity": "shift from the substrate's own line, of a surface atom that the species has changed, in eV", "methods_and_checks": ["Plane-wave PAW DFT in VASP 6.6.1, as the difference of total energies with and without a core hole, corrected on a surface for the hole's periodic images. Each functional takes the same structure, which r²SCAN+rVV10 in our DFT code relaxed, mostly from a learned potential's proposal. Each element's binding energies are tied to one measured line, so the functionals' agreement on their size shows little, and it's their changes between members that test them. The runs have a frozen core, and on our test molecules r²SCAN's 2p shifts of Al, Si, P and S were on average 6 to 7% larger than all-electron PySCF's, by up to 0.6 eV, and some metals' were off by as large a share or more. A small shift whose initial- and final-state parts nearly cancel can be off by a larger one. A member with unlike atoms of an element gives the sort that its note names. Unless the quantity names an element, that atom can be of another element from one member to the next, as the one that binds comes first. Outside metals each face has its own zero, its vacuum level, so a change of binding energy between faces includes that of their potentials, and spectra wouldn't show it as it stands. Members can differ in their site and coverage, and their own records have the known errors."], "members": [{"member": "bare 4H-SiC(11-20)", "note": "2p3/2 of surface Si bonded to 3 C, and to N of the species", "r²SCAN": -0.32, "HSE06": -0.34, "PBEsol": -0.32}, {"member": "bare AlN(10-10)", "note": "2p3/2 of surface Al bonded to 3 N, and to N of the species; its sort is unchecked against measurements", "r²SCAN": 0.42, "HSE06": 0.46, "PBEsol": 0.39}, {"member": "bare GaN(10-10)", "note": "2p3/2 of surface Ga bonded to 3 N, and to N of the species; its sort is unchecked against measurements", "r²SCAN": 0.33, "HSE06": 0.37}]}]}